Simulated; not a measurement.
{"formula": "Zn(OH)F", "space_group": "Pnma", "property": "Seebeck coefficient against doping and temperature", "of": {"carriers": "holes"}, "method": {"name": "Boltzmann equation at a constant relaxation time, on HSE06's bands with spin–orbit coupling, as our own script fitted them to its levels and r²SCAN's", "program": "The DFT code and BoltzTraP2 26.3.1", "known_error": "In our only tests with gaps over 1 eV in r²SCAN, on three oxides and TiCoSb, whose gaps reach 2.2 eV, it fell short of all 14 measured coefficients, typically by a third. Our checks add no k-points between the lines that a note describes, so a value can occasionally be off by several times what they show, above all where many bands cross near an edge, as in a supercell."}, "notes": ["Each mass is that of one parabolic band with as many holes and the same conductivity or Seebeck coefficient.", "While one sign of carrier conducts, the coefficient depends on how the relaxation time changes with energy, and not on its length. The second set of values has scattering in proportion to the density of states, which in doped crystals missed measurements by more, nearly always falling short, and sometimes had the wrong sign.", "Doping only moves the Fermi level in the static crystal's bands, which is crude at 10²¹ per cm³. Phonon drag and polarons are left out, and whether the crystal can be so doped or so heated isn't calculated.", "The remaining notes are on the crystal's structure and ground state.", "A real form can lie above another if it is made at high pressure or temperature. DFT can also misrank two forms, as r²SCAN puts rutile above anatase, and hcp Co above bcc.", "The gap in r²SCAN is typically 20 to 30% too narrow, by our tests."], "caution": "Some of these results are doubtful; see the notes after them.", "structure": {"cell": {"a": 10.312, "b": 3.127, "c": 4.63}, "sites": [["Zn", "4c", 0.1286, 0.25, 0.0153], ["O", "4c", 0.4462, 0.25, 0.29], ["H", "4c", 0.4213, 0.25, 0.0884], ["F", "4c", 0.3007, 0.25, 0.7811]], "relaxed_in": "r²SCAN", "starting_structure": "a measured one from the Crystallography Open Database"}, "values": {"net_doping_per_cm3": [1e+18, 1e+19, 1e+20, 1e+21], "seebeck_coefficient_microvolt_per_K": {"300 K": [644, 446, 253, 90], "600 K": [729, 530, 333, 146], "900 K": [771, 572, 375, 181]}, "seebeck_coefficient_with_scattering_by_density_of_states_microvolt_per_K": {"300 K": [590, 392, 203, 65], "600 K": [687, 489, 294, 123], "900 K": [740, 542, 345, 160]}, "seebeck_coefficient_by_axis_microvolt_per_K": {"a": {"300 K": [600, 402, 206, 23], "600 K": [666, 467, 270, null], "900 K": [798, 600, 408, null]}, "b": {"300 K": [647, 449, 256, 94], "600 K": [734, 536, 339, 151], "900 K": [774, 576, 378, 183]}, "c": {"300 K": [635, 438, 244, 72], "600 K": [701, 502, 304, 106], "900 K": [732, 534, 336, 137]}}, "conductivity_over_relaxation_time_1e18_per_ohm_m_s": {"300 K": [0.017, 0.17, 1.7, 16], "600 K": [0.015, 0.15, 1.5, 14], "900 K": [0.014, 0.14, 1.4, 13]}, "conductivity_over_relaxation_time_by_axis_1e18_per_ohm_m_s": {"a": {"300 K": [0.0019, 0.019, 0.18, 0.88], "600 K": [0.0011, 0.011, 0.11, null], "900 K": [0.00088, 0.0088, 0.086, null]}, "b": {"300 K": [0.042, 0.42, 4.2, 41], "600 K": [0.04, 0.4, 4.0, 39], "900 K": [0.038, 0.38, 3.8, 36]}, "c": {"300 K": [0.0062, 0.061, 0.6, 5.1], "600 K": [0.0049, 0.049, 0.49, 4.0], "900 K": [0.0038, 0.038, 0.38, 3.1]}}, "fermi_level_below_the_valence_band_top_eV": {"300 K": [-0.13, -0.07, 0.0, 0.1], "600 K": [-0.31, -0.19, -0.07, 0.08], "900 K": [-0.52, -0.34, -0.16, 0.05]}, "conductivity_mass_in_electron_masses": {"300 K": [1.7, 1.7, 1.7, 1.8], "600 K": [1.8, 1.8, 1.8, 1.9], "900 K": [2.0, 2.0, 2.0, 2.1]}, "seebeck_mass_in_electron_masses": {"300 K": [3.2, 3.2, 3.2, 3.2], "600 K": [3.1, 3.1, 3.1, 2.9], "900 K": [2.9, 2.9, 2.8, 2.7]}, "highest_power_factor_over_relaxation_time_1e10_W_per_m_K2_s": {"300 K": 14, "600 K": 31, "900 K": 44}, "doping_at_that_power_factor_per_cm3": {"300 K": 4e+20, "600 K": 8e+20, "900 K": 1e+21}, "seebeck_coefficient_at_that_power_factor_microvolt_per_K": {"300 K": 141, "600 K": 164, "900 K": 181}, "gap_of_these_bands_eV": 4.82}, "ground_state": {"method": "r²SCAN", "program": "dft", "energy_above_hull_meV_per_atom": 25, "magnetic_order": "none"}, "notes_on_the_results": {"notes": ["The bands are r²SCAN's, corrected by a fit to HSE06's own levels at 50 k-points. Near the edges the fit misses a point that is left out of it by about 2 meV, on average.", "The bands have a gap of 4.82 eV, against a gap of 3.40 eV in r²SCAN with spin–orbit coupling.", "Within 0.3 eV of their top, the valence bands have maxima at Γ (one valley) and at the zone-boundary point k = (0.5, 0, 0) (one valley, 0.03 eV lower). Here k is in the reciprocal axes of the conventional cell. Valleys with a barrier of under 15 meV between them count as one. Where two bands cross, the interpolation can make the crossing look like a valley.", "The sums count the calculated bands' states within 1.2 eV of the band edges, with BoltzTraP2's limit on the Fermi function's argument (fd._FD_XMAX) set to 60. For the second set, our script finds the mean squared velocity at each energy in bins of 0.005 meV, on up to eight randomly shifted k-meshes.", "BoltzTraP2 interpolated the bands from 386 k-points that symmetry leaves distinct, and misses further points near the edges by about 1 meV. The crystal's lattice planes lie up to 10.3 Å apart, so each k-point near a band edge was put on a line of 12 across the zone, at right angles to those planes. As a check, the sums were repeated with lines of half as many, and with a Fourier series that is smoother from one line to the next, each time with other random shifts. That changes the given tables of Seebeck coefficients and conductivities by 5% or less, with a coefficient's size taken as at least 86 μV/K and at most 500. The values along an axis are null wherever it conducts under 2% as well as the best, since the fit's errors of a few meV can exceed the bands' own dispersion along it.", "The values without an axis are for grains of all orientations side by side. It can conduct under 5% as well along a as it does at best, so the coefficient there is of little use.", "The highest power factor is sought among the dopings of 10¹⁷ to 10²¹ per cm³ that give the coefficient the carriers' own sign, and leave the Fermi level within 0.5 eV of the gap. At 900 K it is still rising at one of those limits.", "The remaining notes are on the crystal's structure and ground state.", "The crystal lies 25 meV per atom above another structure of this formula, one built by analogy with a form of CdOHF, in space group P2_12_12_1."]}, "run_times": {"this_property": ["r²SCAN+SOC single point with band energies, 5 runs (16 atoms, 64 k-points): from 7 s (bands at 2 k-points) to 21 s (bands at 94 k-points) on 16 vCPUs (AMD EPYC), summing to 68 s.", "Gaussian-process model of a hybrid's correction to the bands, 3 runs: 1 to 2 s each on 4 vCPUs (AMD EPYC), summing to 5 s.", "HSE06+SOC single point with band energies, 2 runs (16 atoms, 24 k-points, light settings): 60 s (bands at 21 k-points) and 68 s (bands at 17 k-points) on 16 vCPUs (AMD EPYC).", "r²SCAN+SOC single point with band energies, 2 runs (16 atoms, 64 k-points, bands at 99 k-points): 32 to 40 s each on 16 vCPUs (Intel Xeon).", "BoltzTraP2, band interpolation and Boltzmann transport, 3 runs (16 atoms, 8 bands): from 15 s (255 irreducible k-points) to 22 s (386 irreducible k-points) on 4 vCPUs (AMD EPYC), summing to 58 s.", "BoltzTraP2, band interpolation and search for valleys (16 atoms, 8 bands, 194 irreducible k-points): 3 s on 4 vCPUs (AMD EPYC).", "Together these used 76 vCPU-minutes."]}}